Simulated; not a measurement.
{"reaction": "[Pb(C₃H₄N₂)(H₂O)₃]²⁺ + C₃H₄N₂ ⇌ [Pb(C₃H₄N₂)₂(H₂O)₂]²⁺ + H₂O", "what": "Binding of C₃H₄N₂, to give Pb(II) with 2 × imidazole, at a net charge of +2", "ligand": {"name": "imidazole", "as_a_neutral_molecule": "C₃H₄N₂", "SMILES_without_its_movable_protons,_and_with_its_donors_numbered": "c1c[n-:1]c[n:2]1"}, "about": "An equilibrium in water at 25 °C and infinite dilution, of the sort that decides what wet etches, cleans and polishes dissolve and keep in solution. A complex here has one central atom, and is given in its lowest form found, with whatever number of bound waters that has. Ions and ligands are crossed to fill series, so many of these species would really precipitate, polymerise or react further, or form too slowly to be seen, and none of that is considered.", "series": ["Binding of C₃H₄N₂, to give M(II) with 2 × imidazole, at a net charge of +2", "Binding of L, with a charge of 0, to give Pb(II) with 2 × L, at a net charge of +2", "Binding of C₃H₄N₂, to give Pb(II) with n × imidazole, at a net charge of +2"], "method": {"solvent": "There are two models of the water, both inside a continuum. The fuller one gives each solute 12 explicit outer waters, beyond any that are bound to its centre. The other has no outer waters. The continuum has no hydrogen bonds, and hydrates small or highly charged ions too weakly, so without outer waters a reaction that neutralises charge is often too favourable by many powers of ten.", "structures": "The learned potential OrbMol-v2, with a cheap continuum and corrections from DFT, searched the number of bound waters, the donors, the protons' places, the shape and the conformation. The lowest forms were then relaxed in B3LYP-D4 by PySCF, in C-PCM water with SMD's radii, with def2-SVP on H to F, def2-TZVP on heavier atoms (less the main groups' f functions), and diffuse functions on N, chalcogens and halogens. They were ranked by their free energy in ωB97M-V, the main method, less 8 kJ/mol for each bound water, which is our estimate of its gain from outer waters. The lowest was given outer waters, as were any close second and any likely form with one or two more bound waters, which may last only among outer ones. The lowest of those was then taken, by that method and the potential's vibrations, or by DFT's own where those were in doubt. It's used in every method. The model with no outer waters uses the form from which that cluster was begun, which needn't be its own lowest. Except under its clusters, a species is described below as it is with no outer waters.", "outer_waters": "The learned potential searched about 250 arrangements of the outer waters on that form, and B3LYP-D4 relaxed the whole of the likeliest cluster in which the solute keeps its protons and ligands. Its vibrations are from one-sided differences of DFT's forces, less the potential's estimate of their anharmonic error. A solute X has the chemical potential of X(H₂O)₁₂, less that of (H₂O)₁₂ at a twelfth of the liquid's concentration. One minimum so stands for the liquid's many arrangements. Bound waters may come off as it relaxes, which leaves more than 12 outer ones, and those further ones are subtracted at water's own chemical potential. The solute's conformation isn't searched again among the waters, so it may keep an inner hydrogen bond that they would really open. A free ligand, or an ion with only water's ligands, usually has the mean of two or three independent searches. Any CCSD(T) value with outer waters is ωB97M-V's, plus what CCSD(T) changes in the reaction without them, in which each proton is for this counted as H₃O⁺ less H₂O. There is none if a species has another form among the waters.", "free_energies": "All methods share the terms for nuclear motion: a rigid rotor with B3LYP-D4's unscaled harmonic vibrations, from differences of its forces, with Grimme's free-rotor entropy for modes under about 100 cm⁻¹. Small imaginary wavenumbers, which waters' nearly free turns often give, count as real. The terms include the spin's multiplicity and the symmetry number, which for a complex and its clusters is that of its donors on the nearest ideal polyhedron, halved if it's chiral and its ligand isn't. A linear complex has the whole molecule's, if that is larger. Other forms, conformers and orbital degeneracy aren't counted. Solutes are at 1 mol/L, and water is the pure liquid.", "energies": "Final energies are single points by PySCF, in the def2-TZVPD basis with density fitting, in SMD's continuum of water at 25 °C, with SMD18's radii for Br and I and at least 2 Å for each metal. Elements past Kr have def2's scalar-relativistic core potentials, and there is no other relativity, no spin–orbit coupling and no counterpoise correction. The second continuum is C-PCM, with 1.2 times the van der Waals radii (1.32 Å for H, and at least 2.4 Å for metals) and no surface tensions. The values in a vacuum are on the same structures. There most ions with two or more negative charges don't bind their last electrons, which only the basis holds in. CCSD(T) is a composite estimate of its basis limit in a vacuum, with ωB97M-V's solvation energy added: Hartree–Fock in quadruple zeta, MP2's correlation extrapolated from triple and quadruple zeta (both by PySCF), and Psi4's DLPNO-CCSD(T) less its local MP2 in triple zeta, with its normal cut-offs, but for a tight one on pairs and looser ones on triples. The bases are jun-cc-pV(n+d)Z for H, B to F and Al to Cl, cc-pwCVnZ for the d block, and aug-cc-pwCVnZ less its highest diffuse shell for the heavier p block, with core potentials from Cu on. The d block's outer cores and the heavier p block's d shells are correlated, and other cores are frozen. On 14 small reactions of ours, the local approximation was 0.014 eV (0.6% of their mean size) from canonical CCSD(T) on average, and at most 0.04 eV (3%), and bound every complex a little too weakly.", "water": "With outer waters, a water molecule's chemical potential is the step from (H₂O)₁₂ to (H₂O)₁₃, by the means of about 16 searches of each. Without them, it's that of one molecule in the continuum, at 55.34 mol/L.", "properties": "Charges, spins and Wiberg's bond orders are of ωB97M-V's orbitals in SMD, in intrinsic atomic orbitals that are built on the free atoms' Hartree–Fock orbitals. The frontier levels are that calculation's too, where the lowest empty one is often a diffuse state, and the dipole is about the centre of mass.", "tests": "Of 464 species that were searched again with twice the starts, 13 came out over 14 kJ/mol lower with outer waters, which is 2.5 powers of ten in a constant, and 13 as much higher. The largest fall was 25 kJ/mol. Of 925 searches of outer waters on ions that had several, 1 ended over 25 kJ/mol above their middle one, or the lower of two. Such a stray is left out, but wouldn't be noticed in a complex with a ligand, which nearly always has only one. In 189 reactions with no outer waters, ωB97M-V/def2-QZVPPD was 2.9 kJ/mol from the main method on average (4.2% of their free energies' mean size). In 189 reactions with no outer waters, ωB97M-V by Psi4 was 0.9 kJ/mol from the main method on average (1.3% of their free energies' mean size).", "runs": "The runs below include those on rival forms, whose warnings needn't apply to the forms that are used."}, "results": [{"model": "with 12 outer waters", "equation": "[Pb(C₃H₄N₂)(H₂O)₃]²⁺ + C₃H₄N₂ ⇌ [Pb(C₃H₄N₂)₂(H₂O)₂]²⁺ + H₂O", "known_error": "Against 553 binding constants that were measured, or follow from measured constants, ωB97M-V's values with 12 outer waters were 2.5 powers of ten off on average (50% of their mean size), with a mean error of +1.8. The other methods' average misses were: PBE0-D3(BJ) 3.3, r²SCAN-D4 2.9, CCSD(T) 2.5 (on 131). Between like-charged cases that differ only in the ion or the ligand, the 2741 changes were off by 67% of their measured mean size, and 92% of the 1754 of a power of ten or more had the right sign. Within one oxidation state, the 2708 changes were off by 67% of their measured mean size, and 92% of the 1736 of a power of ten or more had the right sign. The check of ωB97M-V, whose marks were 2 powers of ten, 50% and 85%, was missed. For the 270 with a ligand that we class, like this one, as binding by one donor, the mean error was +0.3, with a standard deviation of 1.9. For the 78 with this case's charges, the mean error was +2.4, with a standard deviation of 1.8. For the 24 with this ion, the mean error was +0.6, with a standard deviation of 2.6. For the 24 with this ligand, the mean error was +1.0, with a standard deviation of 1.2.", "scatter": "Independent searches of one solute's outer waters scatter by about 6 kJ/mol, which here is a standard deviation of about 1.5 in the value.", "log₁₀ K of binding": {"ωB97M-V": 0.5, "PBE0-D3(BJ)": 0.7, "r²SCAN-D4": -0.1, "CCSD(T)": 0.9}, "agreement": "The 4 methods differ in sign, and span 1.0. They share the structures and the model of the water, whose errors aren't in that spread."}, {"model": "with no outer waters", "equation": "[Pb(C₃H₄N₂)(H₂O)₃]²⁺ + C₃H₄N₂ ⇌ [Pb(C₃H₄N₂)₂(H₂O)₂]²⁺ + H₂O", "known_error": "Against 553 binding constants that were measured, or follow from measured constants, ωB97M-V's values with no outer waters were 9.3 powers of ten off on average (185% of their mean size), with a mean error of +9.3. The other methods' average misses were: PBE0-D3(BJ) 10.0, r²SCAN-D4 10.1, LC-ωPBE-D3(BJ) 10.4, CCSD(T) 9.1 (on 188). Between like-charged cases that differ only in the ion or the ligand, the 2741 changes were off by 121% of their measured mean size, and 93% of the 1754 of a power of ten or more had the right sign. Within one oxidation state, the 2708 changes were off by 120% of their measured mean size, and 93% of the 1736 of a power of ten or more had the right sign. The check of ωB97M-V, whose marks were 2 powers of ten, 50% and 85%, was missed. For the 270 with a ligand that we class, like this one, as binding by one donor, the mean error was +6.9, with a standard deviation of 5.1. For the 78 with this case's charges, the mean error was +4.3, with a standard deviation of 3.5. For the 24 with this ion, the mean error was +7.2, with a standard deviation of 5.2. For the 24 with this ligand, the mean error was +1.2, with a standard deviation of 1.1.", "log₁₀ K of binding": {"ωB97M-V": 1.1, "PBE0-D3(BJ)": 1.7, "r²SCAN-D4": 1.2, "LC-ωPBE-D3(BJ)": 2.3, "CCSD(T)": 1.5}, "agreement": "The 5 methods agree in sign, and span 1.2, or 109% of ωB97M-V's value. They share the structures and the model of the water, whose errors aren't in that spread.", "in_another_continuum": {"ωB97M-V in C-PCM": 3.1}}], "free_energy's_parts_kJ_per_mol": {"ωB97M-V energy in a vacuum": -135.1, "ωB97M-V SMD solvation": 100.2, "B3LYP-D4 nuclear motion, with spin and symmetry": 28.8, "total with no outer waters": -6.1, "ωB97M-V change to the model with outer waters": 3.5, "total with 12 outer waters": -2.6}, "species": [{"species": "[Pb(C₃H₄N₂)(H₂O)₃]²⁺", "spin": "singlet", "coordination_number": 4, "shape": "distorted seesaw", "bonds_to_the_centre": [{"donor": "ring N of C₃H₄N₂", "B3LYP-D4_lengths_Å": [2.414], "ωB97M-V_bond_orders": [0.42]}, {"donor": "H₂O", "B3LYP-D4_lengths_Å": [2.485, 2.583, 2.589], "ωB97M-V_bond_orders": [0.27, 0.22, 0.22]}], "ωB97M-V_charges_e": {"Pb": 1.36, "C₃H₄N₂": 0.26, "H₂O, on average": 0.13}, "the_ligands'_movable_protons_are_on": {"ring N": 1}, "most_positive_proton": {"on": "O", "ωB97M-V_charge_e": 0.433, "B3LYP-D4_bond_length_Å": 0.972}, "ωB97M-V_levels_eV": {"highest filled": -9.399, "lowest empty": 0.409}, "ωB97M-V_dipole_D": 8.8, "ωB97M-V_SMD_solvation_energy_kJ_per_mol": -876.1, "CCSD_T1_diagnostic": 0.0121, "B3LYP-D4_zero_point_energy_kJ_per_mol": 377.6, "symmetry_number": 1, "searched": {"relaxations by the learned potential": 528, "constitutions ranked by DFT": 47, "forms that DFT began to relax": 10}, "other_forms": [{"form": "[Pb(C₃H₄N₂)(H₂O)₅]²⁺", "spin": "singlet", "shape": "pentagonal pyramidal", "donors": {"ring N of C₃H₄N₂": 1, "H₂O": 5}, "the_ligands'_movable_protons_are_on": {"ring N": 1}, "free_energy_above_it_with_no_outer_waters_kJ_per_mol": {"ωB97M-V": 14.3, "PBE0-D3(BJ)": 16.2, "r²SCAN-D4": 10.2, "LC-ωPBE-D3(BJ)": 21.2}}, {"form": "[Pb(C₃H₄N₂)(H₂O)₂]²⁺", "spin": "singlet", "shape": "trigonal pyramidal", "donors": {"ring N of C₃H₄N₂": 1, "H₂O": 2}, "the_ligands'_movable_protons_are_on": {"ring N": 1}, "free_energy_above_it_with_no_outer_waters_kJ_per_mol": {"ωB97M-V": 4.4, "PBE0-D3(BJ)": 3.1, "r²SCAN-D4": 7.0, "LC-ωPBE-D3(BJ)": 1.3}}], "forms_compared_with_outer_waters": {"about": "Each is from its own search, and as DFT left it. Their free energies are by ωB97M-V and the learned potential's vibrations, and are unsure by about 10 kJ/mol. ", "forms": [{"form": "[Pb(C₃H₄N₂)(H₂O)₃]²⁺", "spin": "singlet", "shape": "seesaw", "donors": {"ring N of C₃H₄N₂": 1, "H₂O": 3}, "the_ligands'_movable_protons_are_on": {"ring N": 1}, "free_energy_kJ_per_mol": 0}, {"form": "[Pb(C₃H₄N₂)(H₂O)₅]²⁺", "spin": "singlet", "shape": "pentagonal pyramidal", "donors": {"ring N of C₃H₄N₂": 1, "H₂O": 5}, "the_ligands'_movable_protons_are_on": {"ring N": 1}, "free_energy_kJ_per_mol": 28}]}, "its_clusters_with_outer_waters": [{"hydrogen_bonds_given_to_the_outer_waters": 7, "hydrogen_bonds_taken_from_them": 1, "ωB97M-V_charge_on_them_e": 0.45, "B3LYP-D4_bonds_to_the_centre_Å": {"ring N of C₃H₄N₂": [2.427], "H₂O": [2.442, 2.557, 2.59]}, "ωB97M-V_chemical_potential_less_that_with_no_outer_waters_kJ_per_mol": -10.9}]}, {"species": "C₃H₄N₂", "spin": "singlet", "the_ligands'_movable_protons_are_on": {"ring N": 1}, "most_positive_proton": {"on": "N", "ωB97M-V_charge_e": 0.364, "B3LYP-D4_bond_length_Å": 1.018}, "ωB97M-V_most_negative_donor's_charge_e": -0.49, "ωB97M-V_levels_eV": {"highest filled": -8.855, "lowest empty": 1.302}, "ωB97M-V_dipole_D": 5.42, "ωB97M-V_SMD_solvation_energy_kJ_per_mol": -39.2, "CCSD_T1_diagnostic": 0.0121, "B3LYP-D4_zero_point_energy_kJ_per_mol": 186.9, "symmetry_number": 1, "searched": {"relaxations by the learned potential": 132, "constitutions ranked by DFT": 1, "forms that DFT began to relax": 1}, "its_clusters_with_outer_waters": [{"hydrogen_bonds_given_to_the_outer_waters": 1, "hydrogen_bonds_taken_from_them": 1, "ωB97M-V_charge_on_them_e": -0.06, "ωB97M-V_chemical_potential_less_that_with_no_outer_waters_kJ_per_mol": 12.3}, {"hydrogen_bonds_given_to_the_outer_waters": 1, "hydrogen_bonds_taken_from_them": 2, "ωB97M-V_charge_on_them_e": -0.07, "ωB97M-V_chemical_potential_less_that_with_no_outer_waters_kJ_per_mol": 14.3}, {"hydrogen_bonds_given_to_the_outer_waters": 1, "hydrogen_bonds_taken_from_them": 2, "ωB97M-V_charge_on_them_e": -0.08, "ωB97M-V_chemical_potential_less_that_with_no_outer_waters_kJ_per_mol": 11.4}]}, {"species": "[Pb(C₃H₄N₂)₂(H₂O)₂]²⁺", "spin": "singlet", "coordination_number": 4, "shape": "distorted seesaw", "opposite_each_other": ["H₂O and H₂O"], "bonds_to_the_centre": [{"donor": "ring N of C₃H₄N₂", "B3LYP-D4_lengths_Å": [2.419, 2.427], "ωB97M-V_bond_orders": [0.42, 0.41]}, {"donor": "H₂O", "B3LYP-D4_lengths_Å": [2.613, 2.629], "ωB97M-V_bond_orders": [0.21, 0.2]}], "ωB97M-V_charges_e": {"Pb": 1.26, "C₃H₄N₂, on average": 0.26, "H₂O, on average": 0.11}, "the_ligands'_movable_protons_are_on": {"ring N": 2}, "most_positive_proton": {"on": "O", "ωB97M-V_charge_e": 0.426, "B3LYP-D4_bond_length_Å": 0.971}, "ωB97M-V_levels_eV": {"highest filled": -9.312, "lowest empty": 0.662}, "ωB97M-V_dipole_D": 5.96, "ωB97M-V_SMD_solvation_energy_kJ_per_mol": -784.3, "CCSD_T1_diagnostic": 0.0127, "B3LYP-D4_zero_point_energy_kJ_per_mol": 508.6, "symmetry_number": 2, "searched": {"relaxations by the learned potential": 220, "constitutions ranked by DFT": 17, "forms that DFT began to relax": 9}, "other_forms": [{"form": "[Pb(C₃H₄N₂)₂(H₂O)₃]²⁺", "spin": "singlet", "shape": "square pyramidal", "donors": {"ring N of C₃H₄N₂": 2, "H₂O": 3}, "the_ligands'_movable_protons_are_on": {"ring N": 2}, "free_energy_above_it_with_no_outer_waters_kJ_per_mol": {"ωB97M-V": 4.3, "PBE0-D3(BJ)": 5.5, "r²SCAN-D4": 3.3, "LC-ωPBE-D3(BJ)": 8.0}}, {"form": "[Pb(C₃H₄N₂)₂(H₂O)]²⁺", "spin": "singlet", "shape": "trigonal pyramidal", "donors": {"ring N of C₃H₄N₂": 2, "H₂O": 1}, "the_ligands'_movable_protons_are_on": {"ring N": 2}, "free_energy_above_it_with_no_outer_waters_kJ_per_mol": {"ωB97M-V": -2.0, "PBE0-D3(BJ)": -3.0, "r²SCAN-D4": 0.5, "LC-ωPBE-D3(BJ)": -4.5}}], "B3LYP-D4_harmonic_wavenumbers_cm⁻¹": "24i 30 52 60 60 69 79 110 127 141 146 153 156 163 175 185 220 351 376 448 461 619 622 655 661 687 695 765 769 858 862 893 899 931 931 956 957 1072 1073 1107 1110 1137 1139 1198 1198 1282 1284 1377 1378 1456 1458 1532 1535 1574 1575 1577 1585 3272 3274 3278 3278 3291 3292 3594 3595 3752 3752 3830 3832", "B3LYP-D4_atoms_Å": "Pb 0.000 0.000 0.000; C -0.043 -4.548 -0.741; C 0.194 -3.441 0.034; N -0.155 -2.315 -0.685; C -0.592 -2.726 -1.870; N -0.538 -4.070 -1.935; H 0.092 -5.610 -0.554; H 0.581 -3.381 1.048; H -0.946 -2.091 -2.680; C -1.915 -2.035 3.677; C -1.850 -1.758 2.335; N -0.765 -0.936 2.104; C -0.183 -0.717 3.278; N -0.854 -1.367 4.248; H -2.605 -2.637 4.263; H -2.499 -2.097 1.531; H 0.702 -0.108 3.453; O 2.299 -0.924 0.880; O -2.511 -0.175 -0.701; H -2.920 -1.030 -0.490; H 2.182 -1.671 1.489; H 2.759 -0.247 1.403; H -0.818 -4.634 -2.737; H -3.058 0.483 -0.241; H -0.612 -1.361 5.238", "forms_compared_with_outer_waters": {"about": "Each is from its own search, and as DFT left it. Their free energies are by ωB97M-V and the learned potential's vibrations, and are unsure by about 10 kJ/mol. ", "forms": [{"form": "[Pb(C₃H₄N₂)₂(H₂O)₂]²⁺", "spin": "singlet", "shape": "seesaw", "donors": {"ring N of C₃H₄N₂": 2, "H₂O": 2}, "the_ligands'_movable_protons_are_on": {"ring N": 2}, "free_energy_kJ_per_mol": 0}, {"form": "[Pb(C₃H₄N₂)₂(H₂O)₄]²⁺", "spin": "singlet", "shape": "pentagonal pyramidal", "donors": {"ring N of C₃H₄N₂": 2, "H₂O": 4}, "the_ligands'_movable_protons_are_on": {"ring N": 2}, "free_energy_kJ_per_mol": 0}, {"form": "[Pb(C₃H₄N₂)₂(H₂O)₃]²⁺", "spin": "singlet", "shape": "square pyramidal", "donors": {"ring N of C₃H₄N₂": 2, "H₂O": 3}, "the_ligands'_movable_protons_are_on": {"ring N": 2}, "free_energy_kJ_per_mol": 0}]}, "its_clusters_with_outer_waters": [{"hydrogen_bonds_given_to_the_outer_waters": 6, "hydrogen_bonds_taken_from_them": 2, "ωB97M-V_charge_on_them_e": 0.34, "B3LYP-D4_bonds_to_the_centre_Å": {"ring N of C₃H₄N₂": [2.43, 2.459], "H₂O": [2.521, 2.646]}, "ωB97M-V_chemical_potential_less_that_with_no_outer_waters_kJ_per_mol": -3.8}], "the_first_cluster's_B3LYP-D4_atoms_Å": "Pb 0.000 0.000 0.000; C -0.001 -4.341 -1.632; C 0.427 -3.389 -0.741; N 0.044 -2.143 -1.205; C -0.602 -2.345 -2.353; N -0.644 -3.656 -2.639; H 0.095 -5.423 -1.638; H 0.980 -3.509 0.186; H -1.050 -1.577 -2.978; C -2.529 -2.571 2.897; C -1.395 -2.352 2.154; N -1.466 -1.088 1.605; C -2.615 -0.555 2.010; N -3.281 -1.422 2.793; H -2.858 -3.426 3.481; H -0.548 -3.010 1.981; H -2.988 0.432 1.746; O 1.645 -1.274 1.424; O -2.309 -0.011 -1.291; H -2.712 -0.883 -1.055; H 1.553 -0.969 2.359; H 2.555 -1.039 1.116; H -1.137 -4.047 -3.458; H -2.929 0.657 -0.906; H -4.212 -1.254 3.216; O 1.097 -0.534 4.019; H 0.170 -0.808 4.109; H 1.083 0.425 4.167; O -2.234 -1.579 -5.727; H -1.313 -1.286 -5.802; H -2.640 -0.993 -5.031; O -4.289 -3.818 -2.820; H -4.760 -4.653 -2.682; H -3.647 -3.984 -3.557; O 4.036 -0.732 0.238; H 3.683 -0.842 -0.679; H 4.315 0.195 0.292; O -5.610 -0.790 -0.283; H -4.872 -1.443 -0.218; H -6.279 -1.073 0.357; O 2.879 -1.219 -2.220; H 2.757 -0.429 -2.769; H 1.975 -1.502 -1.995; O -3.457 -2.429 -0.627; H -2.949 -2.968 -0.002; H -3.684 -3.016 -1.390; O -4.305 1.626 -0.360; H -4.874 0.831 -0.222; H -4.200 2.022 0.518; O -5.711 -1.413 -3.069; H -5.817 -1.154 -2.129; H -5.293 -2.302 -3.025; O -3.442 -0.025 -3.867; H -4.282 -0.483 -3.622; H -2.945 0.016 -3.020; O -2.416 -4.091 -4.784; H -2.341 -3.191 -5.205; H -2.517 -4.727 -5.507; O -5.868 -0.896 3.813; H -5.901 -0.610 4.739; H -6.462 -1.663 3.775"}], "run_times": ["a search by a learned potential (OrbMol-v2, with a cheap continuum), with single points by B3LYP-D4 in C-PCM water in PySCF, 3 runs (3 to 25 atoms): 18 to 416 s each on 8 vCPUs (AMD EPYC, Intel Xeon).", "relaxation of the likeliest forms by B3LYP-D4 in C-PCM water, in PySCF, 2 runs (25 to 28 atoms): 300 to 603 s each on 8 vCPUs (AMD EPYC).", "a search by a learned potential (OrbMol-v2, with a cheap continuum), with single points and forces by B3LYP-D4 in C-PCM water in PySCF, 2 runs (25 to 28 atoms): 707 to 760 s each on 8 vCPUs (AMD EPYC).", "relaxation of the likeliest forms by B3LYP-D4 in C-PCM water, in PySCF, 2 runs (3 to 9 atoms): 17 to 33 s each on 4 vCPUs (AMD EPYC).", "vibrations by B3LYP-D4 in C-PCM water, in PySCF, 2 runs (3 to 9 atoms): 5 to 77 s each on 4 vCPUs (AMD EPYC).", "def2-TZVPD single points in PySCF, in four functionals in SMD water, and in ωB97M-V also in C-PCM and a vacuum, 9 runs (3 to 25 atoms): 11 to 1,045 s each on 4 vCPUs (AMD EPYC, Intel Xeon).", "vibrations by B3LYP-D4 in C-PCM water, in PySCF, 6 runs (16 to 28 atoms): 168 to 1,148 s each on 16 vCPUs (AMD EPYC, Intel Xeon).", "a search for forms with more bound waters by a learned potential (OrbMol-v2, with a cheap continuum), with single points by B3LYP-D4 in C-PCM water in PySCF, 2 runs (28 to 34 atoms): 86 to 316 s each on 8 vCPUs (AMD EPYC, Intel Xeon).", "a search of outer waters by a learned potential (OrbMol-v2, with a cheap continuum), 9 runs (45 to 67 atoms): 744 to 1,507 s each on 32 vCPUs (AMD EPYC, Intel Xeon).", "relaxation with outer waters by B3LYP-D4 in C-PCM water, in PySCF, 6 runs (45 to 61 atoms): 362 to 2,763 s each on 16 vCPUs (AMD EPYC, Intel Xeon).", "def2-TZVPD single points in PySCF, in three functionals in SMD water, 6 runs (55 to 67 atoms): 747 to 1,379 s each on 32 vCPUs (AMD EPYC).", "relaxation with outer waters by B3LYP-D4 in C-PCM water, in PySCF, 3 runs (64 to 67 atoms): 1,178 to 2,593 s each on 32 vCPUs (AMD EPYC, Intel Xeon).", "vibrations with outer waters by B3LYP-D4 in C-PCM water, in PySCF, 8 runs (45 to 61 atoms): 1,220 to 3,659 s each on 32 vCPUs (AMD EPYC, Intel Xeon).", "def2-TZVPD single points in PySCF, in three functionals in SMD water, 3 runs (45 atoms): 519 to 800 s each on 16 vCPUs (AMD EPYC, Intel Xeon).", "a search by a learned potential (OrbMol-v2, with a cheap continuum), with single points and forces by B3LYP-D4 in C-PCM water in PySCF (34 atoms): 1,322 s on 16 vCPUs (AMD EPYC).", "relaxation of the likeliest forms by B3LYP-D4 in C-PCM water, in PySCF (34 atoms): 1,766 s on 16 vCPUs (AMD EPYC).", "def2-TZVPD single points in PySCF, in four functionals in SMD water, and in ωB97M-V also in C-PCM and a vacuum (28 atoms): 614 s on 8 vCPUs (AMD EPYC)."]}